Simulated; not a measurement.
{"material": "amorphous Zn₄₀Sn₃₉Mg₂₁ oxide", "nominal_atomic_percent": {"Mg": 8.79, "O": 58.16, "Sn": 16.32, "Zn": 16.74}, "how_its_cells_were_made": "The learned potential PET-MAD-S 1.6 cooled 6 melts of about 102 atoms (starting temperature 3300 to 3800 K) at 72 to 220 K/ps, with its pressure corrected to DFT's, to 45% of their starting temperature, and then to 300 K in a few ps. VASP, in r²SCAN+rVV10 without spin, then relaxed each glass's atoms and volume at 0 K. Springs kept the hot anions from pairing. So fast a quench leaves more disorder than a real glass has, and the composition may really crystallise or unmix.", "cells": 6, "density": {"method": "The volume that VASP's r²SCAN+rVV10 gave after the learned potential's quench.", "known_error": "It was 4% from the measured density (root mean square) in 45 oxide glasses and dense films.", "g_per_cm3": 5.73}, "thermal_conductivity": {"method": "Calculated by the harmonic theory of Allen and Feldman, in r²SCAN+rVV10 without spin, by our plane-wave PAW DFT code. That relaxed each cell's atoms again at its volume, to 0.003 eV/Å, and found its force constants by perturbation theory, at 500 eV and Γ. They were interpolated to 4×4×4 wavevectors, with the long-ranged forces of the Born charges. A mode's diffusivity sums its couplings to the others by the heat flux, and we gave that sum's delta function a Gaussian's standard deviation of 1.1 meV, which is four spacings of the lower half of the modes. The modes have Bose–Einstein statistics, and the structure is frozen at every temperature. Anharmonicity, the long free paths of sound waves, any electrons' heat and a film's interfaces are left out.", "known_error": "It usually reads low, and it failed its check on films. For about 55 bulk oxide glasses at room temperature, it gave a median 0.8 of the measured value, and 0.65 to 1.1 for eight in ten. About a quarter of those were measured as diffusivities, which we multiplied by our own heat capacities. For 19 oxide and nitride films the median was 0.8 too, but that range was 0.5 to 1.6, and it predicted the changes between one laboratory's films no better than assuming none. In–Zn and In–Ga–Zn oxides read 0.45 to 0.75, and no oxide of Hf or Zr could be checked. Other temperatures are nearly unchecked, and the cold values can be much lower still, as Si₃N₄'s was at 100 K.", "numerical_tests": "In tests on three to fourteen oxide cells each, other k-points, a higher cutoff or HSE06 moved the value at 300 K by under 2%. Twice the atoms moved Al₂O₃'s by 2%, and SiO₂'s by −1 ± 8%. VASP's force constants, with our own sum, agreed within 3% in two cells.", "cautions": ["Some of these results are doubtful; see the notes after them."], "at_300_k_w_per_m_k": 0.827, "its_standard_error_over_the_cells": 0.02, "by_cell_at_300_k_w_per_m_k": {"1": 0.846, "2": 0.847, "3": 0.875, "4": 0.745, "5": 0.843, "6": 0.805}, "thermal_diffusivity_at_300_k_mm2_per_s": 0.313, "by_temperature_w_per_m_k": {"100 K": 0.437, "150 K": 0.592, "200 K": 0.7, "250 K": 0.775, "300 K": 0.827, "400 K": 0.89, "500 K": 0.924, "600 K": 0.944}, "notes_on_the_results": {"cautions": ["In cell 3, the Bragg reflections are near or over our limit for a glass, so there may be some crystalline order."]}}, "minimum_thermal_conductivity": {"method": "Cahill and Pohl's formula, for comparison, with the speeds of sound from Voigt's averages of VASP's r²SCAN+rVV10 elastic constants. For those a learned potential proposed how the ions follow a strain.", "known_error": "For about 75 oxides and nitrides, the value at 300 K was a median 1.0 times the measured one, and 0.7 to 1.6 for eight in ten. Such cells' Young's moduli average about a fifth under the measured ones, so the speeds are probably a tenth low.", "longitudinal_and_transverse_speeds_km_per_s": [5.56, 2.9], "at_300_k_w_per_m_k": 1.0, "at_high_temperature_w_per_m_k": 1.2}, "thermodynamics": {"method": "Our harmonic sums over the same r²SCAN+rVV10 modes of our DFT code, at constant volume.", "known_error": "They weren't checked against measurements. They leave out anharmonicity, expansion, the glass transition and the configurational entropy.", "heat_capacity_j_per_g_k": {"100 K": 0.193, "150 K": 0.291, "200 K": 0.366, "250 K": 0.422, "300 K": 0.462, "400 K": 0.511, "500 K": 0.539, "600 K": 0.556}, "vibrational_entropy_at_300_k_j_per_k_and_mole_of_atoms": 20.3, "zero_point_energy_mev_per_atom": 65.2}, "vibrations": {"method": "Our sums over the same harmonic r²SCAN+rVV10 modes and Allen–Feldman diffusivities of our DFT code, with the cells pooled. A participation ratio is 1 where all atoms share a mode's energy equally.", "known_error": "They weren't checked against measurements. In four cells of various glasses, VASP's wavenumbers agreed within about 5 cm⁻¹ (root mean square). So small a cell describes the lowest band poorly, and overstates a localised mode's participation ratio.", "columns": ["per cent of the modes", "their mean diffusivity in mm²/s", "per cent of the conductivity at 300 K", "their mean participation ratio at Γ", "per cent of the infrared intensity at Γ, by the Born charges of every cell"], "by_wavenumber_per_cm": {"0 to 50": [1.1, 1.199, 5.3, 0.15, 0.1], "50 to 100": [7.5, 0.486, 15.0, 0.25, 1.1], "100 to 150": [11.0, 0.388, 17.2, 0.29, 1.9], "150 to 200": [9.7, 0.368, 14.0, 0.36, 3.7], "200 to 250": [8.6, 0.315, 10.2, 0.39, 5.5], "250 to 300": [7.5, 0.253, 6.8, 0.37, 7.6], "300 to 350": [7.4, 0.226, 5.7, 0.33, 9.8], "350 to 400": [7.6, 0.236, 5.7, 0.31, 13.5], "400 to 450": [6.7, 0.238, 4.7, 0.3, 14.9], "450 to 500": [6.6, 0.241, 4.4, 0.3, 12.1], "500 to 550": [6.7, 0.247, 4.1, 0.28, 9.8], "550 to 600": [6.0, 0.226, 3.1, 0.25, 7.4], "600 to 650": [5.2, 0.202, 2.2, 0.2, 5.8], "650 to 700": [4.4, 0.148, 1.2, 0.14, 3.7], "700 to 750": [2.9, 0.086, 0.4, 0.07, 1.9], "750 to 800": [1.0, 0.029, 0.0, 0.03, 1.0], "800 to 850": [0.2, 0.019, 0.0, 0.02, 0.2]}}, "dielectric_response": {"method": "Perturbation theory in r²SCAN+rVV10 by our DFT code, on a shifted 2×2×2 mesh, with the ions' part from the harmonic modes at Γ. One soft mode can dominate that part in a cell, so these are medians over every cell.", "known_error": "These weren't themselves checked against measurements. In 356 oxide cells both constants were a median 2% above those of a method in VASP, whose static constant erred by about 25% against measured oxides. That one was 1.6 to 1.8 times too high for five of nine films with much La or Zr, and only 0.4 to 0.6 of the four highest measured constants, those of Nb₂O₅, SrTa₂O₆, LaLuO₃ and a bismuth borate.", "electronic_dielectric_constant": 3.97, "static_dielectric_constant": 13.4, "mean_born_charges_e": {"Mg": 2.1, "O": -2.03, "Sn": 3.88, "Zn": 2.17}}, "notes_on_the_results": {"remarks": ["1 of the 6 melts showed Bragg peaks at first, and ended amorphous only when cooled again, faster."]}, "run_times": ["r²SCAN+rVV10 relaxation, perturbation theory with a field and Allen–Feldman sums in our DFT code, 6 runs (100 to 103 atoms): 568 to 707 s each on 16 vCPUs (AMD EPYC)."]}